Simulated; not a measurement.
{"formula": "Ba5I2O12", "space_group": "Pnma", "property": "spin–orbit splittings at the band edges", "method": {"name": "r²SCAN with spin–orbit coupling", "program": "dft", "known_error": "In our tests on 11 semiconductors with no atom heavier than tellurium, r²SCAN's split-off energies were typically 5% under the measured ones (in Carrier and Wei, arXiv:cond-mat/0403409), while its gaps are usually too narrow, and its spin splittings have had only one test against measurement (Sakano et al., arXiv:1205.3005)."}, "notes": ["The bands, and so the gap, were made self-consistent with spin–orbit coupling, with no atom moved.", "The crystal has an inversion, which with time reversal keeps every level twofold, so no band's spins are split.", "Coordinates of k are in the reciprocal axes of the conventional cell.", "The remaining notes are on the crystal's structure and ground state.", "The gap in r²SCAN is typically 20 to 30% too narrow, by our tests."], "structure": {"cell": {"a": 19.851, "b": 5.904, "c": 10.619}, "sites": [["Ba", "4c", 0.0478, 0.25, 0.0885], ["Ba", "4c", 0.1403, 0.25, 0.3842], ["Ba", "4c", 0.1996, 0.25, 0.7413], ["Ba", "4c", 0.3421, 0.25, 0.4775], ["Ba", "4c", 0.4273, 0.25, 0.0929], ["I", "4c", 0.0135, 0.25, 0.7497], ["I", "4c", 0.2391, 0.25, 0.1028], ["O", "4c", 0.0762, 0.25, 0.6143], ["O", "4c", 0.1728, 0.25, 0.9773], ["O", "4c", 0.3039, 0.25, 0.2339], ["O", "4c", 0.4556, 0.25, 0.6072], ["O", "8d", 0.0364, 0.5216, 0.3323], ["O", "8d", 0.064, 0.019, 0.8302], ["O", "8d", 0.1892, 0.0233, 0.1855], ["O", "8d", 0.212, 0.5228, 0.5191]], "relaxed_in": "r²SCAN", "starting_structure": "a calculated one from the Materials Project"}, "values": {"r²SCAN_gap_without_the_coupling_eV": 3.5, "r²SCAN_gap_with_the_coupling_eV": 3.51, "valence_top_at": "near k = (0, 0, 0.33)", "conduction_bottom_at": "Γ", "valence_spin_splitting_meV": 0, "valence_spin_splitting_coefficient_α_eV_Å": 0, "conduction_spin_splitting_meV": 0, "conduction_spin_splitting_coefficient_α_eV_Å": 0}, "ground_state": {"method": "r²SCAN", "program": "dft", "energy_above_hull_meV_per_atom": 0, "magnetic_order": "none"}, "notes_on_the_results": {"notes": ["Without the coupling, neither edge is a threefold level that lies clear of the other bands, so no split-off energy is given."]}, "run_times": {"this_property": ["r²SCAN+SOC single point with band energies (76 atoms, 8 k-points, with a search for the band edges over many further k-points): 2.9 min on 16 vCPUs (Intel Xeon)."]}}